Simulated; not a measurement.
{"formula": "Ag2GeTeS2", "space_group": "Imm2", "property": "point defect", "of": {"defect": "Te on S's site"}, "method": {"name": "r²SCAN+rVV10 supercell at one k-point, searched from several starting structures in PBEsol, corrected for its size, and set against HSE06's band edges", "program": "VASP 6.6.1, with our DFT code for the band edges and the permittivity, and pydefect 0.10.1 for the correction"}, "notes": ["An electron that might trap itself beside it wasn't sought. Only the nearest neighbours are listed, so longer bonds may be left out.", "The remaining notes are on the crystal's structure and ground state.", "r²SCAN+rVV10 puts Cu's and Ag's filled d levels too high, so such a compound's gap is typically 0.6 to 1.1 eV too narrow, and can close."], "caution": "Some of these results are doubtful; see the notes after them.", "structure": {"cell": {"a": 4.113, "b": 11.938, "c": 6.065}, "sites": [["Ag", "4d", 0, 0.3204, 0], ["Ge", "2a", 0, 0, 0.0779], ["Te", "2b", 0, 0.5, 0.3006], ["S", "4d", 0, 0.1577, 0.2643]], "relaxed_in": "r²SCAN+rVV10", "starting_structure": "a calculated one, made by putting other elements into a structure from the Materials Project or the Crystallography Open Database and relaxing it with the learned potential PET-OMat"}, "values": {"stable_charges": null, "transition_levels": null, "formation_energy_with_fermi_level_at_valence_band_top_eV": null, "formation_energy_with_fermi_level_in_mid_gap_eV": null}, "ground_state": {"method": "r²SCAN+rVV10", "program": "our DFT code", "energy_above_hull_meV_per_atom": 37, "magnetic_order": "none"}, "notes_on_the_results": {"notes": ["Charges from +2 to −2 were calculated, in a supercell of 48 atoms whose images lie 10.2 Å apart. There, at one mean-value k-point, away from Γ, VASP relaxed 18 defect structures with PBEsol, and then, with r²SCAN+rVV10, the best at each charge that the defect held. A relaxation stops, often at its first step in the second functional, once it is predicted to gain under 4 meV more in the first or 8 meV in the second, and that gain is counted. One that runs out of steps may have up to 50 meV left. The size correction (after Kumagai and Oba) uses a static permittivity of 9.9 to 12.3 by axis, from our DFT code's perturbation theory with r²SCAN. That functional gives this crystal a direct gap of only 0.42 eV, so the permittivity is a rough one, from a coarse k-mesh that avoids the points of high symmetry.", "The band edges are HSE06's, by our DFT code, 1.0 eV apart. Aligned by the mean electrostatic potential, HSE06's valence-band top lies 0.39 eV below r²SCAN+rVV10's, and its conduction-band bottom 0.20 eV above r²SCAN+rVV10's, whose gap is 0.39 eV with the supercell's settings. These values leave out spin–orbit coupling, which hardly changes the ground state's gap. Unless it is said below, a deep level stays put while those edges move, so its depth changes by that edge's shift.", "The defect's levels aren't settled, since at a charge of −2 the whole cell rearranged. Started from the same rearrangement, the perfect supercell gains nothing that matters in PBEsol, so the rearrangement is the defect's own, and reaches too far for this cell.", "The study goes on without counting those runs of the defect, so none of the numbers below is settled. That leaves no calculated state at a charge of −2, though one there may be stable. It may lie far lower, so any formation energy below may be far too high, and any charge beyond those that were calculated is a guess. The states that are counted give no level in the gap.", "At a charge of 0, it has 1 Ge at 2.55 Å and 3 Ag at 2.73 Å, where S had 1 Ge at 2.20 Å and 3 Ag at 2.52 Å, and lies 0.3 Å off the site.", "Formation energy, not settled: −0.01 eV with the Fermi level in mid-gap (−0.01 eV at the valence-band top and −0.01 eV at the conduction-band bottom), under the conditions of growth that favour the defect most, with chemical potentials, counted from the elements at 0 K, of 0.00 eV for Te and −0.52 eV for S, in equilibrium with solid Ag₂Te from the Materials Project, solid GeS₂ from the Materials Project and solid Ag₈GeTe₆ (structure by analogy). Under the conditions that favour it least, it costs 0.20 eV more. Where the energy is below zero, the defect would form until it had moved the Fermi level. These energies put the crystal 37 meV per atom above its competing phases of other formulas, so it is taken as level with them, which narrows the chemical potentials' range or fixes them.", "These further numbers aren't settled. A state at a charge of −2 isn't counted, since the whole cell rearranged. If it is counted, then by r²SCAN+rVV10's own states, at +2, +1, 0, −1 and −2, the uncounted state at a charge of −2 misses being stable by 1.03 eV."], "on_the_method": {"known_error": "This sort of defect wasn't checked systematically, but donors' levels deeper than 0.1 eV were 0.4 eV from measured ones on average, and anion vacancies' 0.6 eV; formation energies were 0.5 eV off for Schottky and Frenkel pairs, nearly all in halides, and a like calculation of neutral oxygen vacancies was 0.8 eV off."}}, "run_times": {"this_property": ["Our DFT code, r²SCAN single point, 2 runs (6 atoms): 9 s (64 k-points) and 15 s (240 k-points) on 4 vCPUs (AMD EPYC).", "Our DFT code, r²SCAN single point with band energies, 2 runs (6 atoms, 144 k-points): 9 s (bands at 4 k-points) and 29 s (bands at 162 k-points) on 4 vCPUs (AMD EPYC).", "Our DFT code, HSE06 single point with band energies (6 atoms, 135 k-points, bands at 1 k-point): 70 s on 16 vCPUs (AMD EPYC).", "Our DFT code, HSE06 single point (6 atoms, 135 k-points): 60 s on 16 vCPUs (AMD EPYC).", "Our DFT code, r²SCAN single point with band energies (6 atoms, 135 k-points, bands at 4 k-points): 11 s on 4 vCPUs (Intel Xeon 6975P-C).", "Our DFT code, r²SCAN DFPT permittivity and Born charges with their ground state (6 atoms, 48 k-points): 1.7 min on 4 vCPUs (AMD EPYC).", "Our DFT code, r²SCAN DFPT Γ-point phonons with their ground state (6 atoms, 48 k-points): 5.9 min on 4 vCPUs (AMD EPYC 9R45).", "pydefect, finite-size charge corrections, 18 runs: 2 to 4 s each on 4 vCPUs, summing to 45 s.", "Its runs, timed or not, include those on the perfect crystal, and any on an element, but not those behind its hull of competing phases."]}}